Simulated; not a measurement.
{"formula": "HfMn4Ge6", "space_group": "Fmm2", "property": "relaxed structure and formation energy", "method": {"name": "r²SCAN", "program": "dft", "known_error": "On magnetic metals in our tests, it missed measured formation enthalpies by 0.08 eV per atom and volumes by 2% on average. Its competing phases and elements may have used any of our builds. Put on one zero, their energies agreed within 0.13 meV per atom in nine of ten, but about one magnetic run in fifty ended in another state."}, "notes": ["The values with spin–orbit coupling rest on a further run, with no atom moved and the spins started along c. All the others leave it out.", "The hull is built from a list of measured and predicted phases of these elements, in the same method. Most of those were relaxed by a learned potential and then loosely by DFT, which in a few left the potential's cell as it was.", "In our tests the cohesive energies of 22 transition metals missed by 0.4 eV per atom on average, and a compound carries its elements' errors in proportion.", "The states at the Fermi level are averaged over about 0.1 eV.", "A label such as Mn1 counts that element's sites, in the structure's order.", "The formation energy is relative to hcp Hf, antiferromagnetic δ-Mn (lower in r²SCAN than its usual form) and diamond Ge.", "Our list of phases has no other structure of this formula, so none was compared.", "r²SCAN can give a metal moments that are too large, or that the real one lacks, and can choose the wrong order."], "values": {"formation_energy_eV_per_atom": 0.004, "energy_above_hull_meV_per_atom": 260, "cohesive_energy_eV_per_atom": 3.86, "band_gap_eV": 0.0, "states_at_fermi_level_per_eV_per_atom": 0.56, "unenhanced_sommerfeld_coefficient_mJ_per_K2_per_mol_of_atoms": 1.33, "density_g_per_cm3": 7.94, "volume_Å3_per_atom": 15.86, "magnetic_order": "antiferromagnetic", "kind_of_order_is_decided_in_this_method": true, "net_moment_μB_per_formula_unit": 0.0, "formation_energy_with_spin_orbit_eV_per_atom": 0.004, "band_gap_with_spin_orbit_eV": 0.0, "states_at_fermi_level_with_spin_orbit_per_eV_per_atom": 0.56, "dimensions_of_bonding": 3, "is_polar": true, "nearest_neighbours_Å": {"Mn–Ge": 2.33, "Hf–Ge": 2.91}, "neighbours": {"Hf": "12 Ge at 2.91 to 3.46 Å and 4 Mn (2 at 2.96 and 2 at 3.04 Å)", "Mn1": "6 Ge at 2.35 to 2.50 Å, 3 Mn (2 at 2.50 and 1 at 3.07 Å) and 1 Hf at 2.96 Å", "Mn2": "6 Ge at 2.33 to 2.57 Å, 3 Mn (2 at 2.50 and 1 at 3.02 Å) and 1 Hf at 3.04 Å", "Ge1": "4 Mn (2 at 2.39 and 2 at 2.45 Å), 4 Ge (2 at 2.97 and 2 at 2.99 Å) and 2 Hf at 3.15 Å", "Ge2": "4 Mn (1 at 2.35, 1 at 2.45 and 2 at 2.52 Å), 2 Hf at 2.91 and 3.46 Å and 9 Ge at 2.97 to 3.43 Å", "Ge3": "4 Mn (1 at 2.33, 2 at 2.50 and 1 at 2.57 Å), 5 Ge (3 at 2.99 and 2 at 3.26 Å) and 2 Hf at 3.08 and 3.40 Å"}, "lowest_mixture_of_other_formulas": [{"formula": "Mn5Ge3", "space_group": "P6_3/mcm", "share_of_atoms": 0.436, "formation_energy_eV_per_atom": -0.193, "structure_is_from": "the Materials Project"}, {"formula": "Ge", "share_of_atoms": 0.291}, {"formula": "HfMnGe", "space_group": "P-62m", "share_of_atoms": 0.273, "formation_energy_eV_per_atom": -0.632, "structure_is_from": "the Materials Project"}], "energy_above_that_mixture_meV_per_atom": 260}, "structure": {"cell": {"a": 8.861, "b": 8.932, "c": 8.819}, "sites": [["Hf", "4a", 0, 0, 0], ["Mn", "8c", 0, 0.1716, 0.451], ["Mn", "8d", 0.1702, 0, 0.5962], ["Ge", "8b", 0.25, 0.25, 0.0144], ["Ge", "8c", 0, 0.1846, 0.7281], ["Ge", "8d", 0.1688, 0, 0.3051]], "relaxed_in": "r²SCAN", "before_relaxation": {"source": "a guess, made by putting other elements into a known structure and scaling its cell", "space_group": "I-42m", "cell": {"a": 6.275, "c": 8.748}, "sites": [["Hf", "2a", 0, 0, 0], ["Mn", "8i", 0.1865, 0.1865, 0.4255], ["Ge", "4c", 0, 0.5, 0], ["Ge", "8i", 0.1614, 0.1614, 0.7077]]}}, "notes_on_the_results": {"notes": ["DFT reaches this structure both by itself and after a learned potential has taken the relaxation's first steps. No distortion of lower symmetry was looked for, except any that an order of spins or orbitals brings, so the crystal may be unstable against one.", "The crystal's relaxation began in space group I-42m with 11 atoms in the primitive cell, and didn't keep that symmetry."]}, "run_times": {"relaxation_and_ground_state": ["The learned potential PET-OMat, first guess at the structure, which DFT may not use (11 atoms): 11 s on 4 vCPUs (AMD EPYC).", "r²SCAN single point, 6 runs (11 atoms): from 19 s (75 k-points, spin-polarised) to 58 s (6×6×6 k-mesh, spin-polarised, light settings) on 4 vCPUs (Intel Xeon), summing to 3.8 min.", "r²SCAN single point, 16 runs (spin-polarised): from 14 s (22 atoms, 108 k-points, light settings) to 88 s (22 atoms, 192 k-points, light settings) on 16 vCPUs (Intel Xeon), summing to 12 min.", "r²SCAN relaxation, 7 runs (spin-polarised): from 38 s (11 atoms, 5×5×5 k-mesh, 6 steps) to 2.5 min (22 atoms, 108 k-points, 9 steps) on 16 vCPUs (Intel Xeon), summing to 9.2 min.", "r²SCAN single point, 2 runs (11 atoms, spin-polarised): 64 s (75 k-points) and 1.7 min (6×6×6 k-mesh, light settings) on 4 vCPUs (Intel Xeon).", "r²SCAN single point with band energies (22 atoms, 256 k-points, bands at 139 k-points, spin-polarised): 3.0 min on 16 vCPUs (Intel Xeon).", "r²SCAN single point with density of states (22 atoms, 64 k-points, 512-point k-mesh for the density of states, spin-polarised): 78 s on 16 vCPUs (Intel Xeon).", "r²SCAN+SOC single point with density of states (22 atoms, 64 k-points, 512-point k-mesh for the density of states): 3.8 min on 16 vCPUs (Intel Xeon).", "Together these used 8.2 vCPU-hours."]}}